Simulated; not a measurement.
{"series": "Core levels after adsorption of the monoaminosilanes on bare β-Si₃N₄(0001)", "what_changes": "the amino group", "about": "These values are gathered from the members' own records, and the series may have further members that aren't given here. A pair of members is compared in the methods that have both. The methods disagree on it if two put it in opposite orders, each by more than any stated margin, and it's otherwise too close to tell if one is within that margin. Signs are counted likewise. A percentage is null where the mean size is within the margin. Agreement between methods doesn't show that they're right.", "quantities": [{"quantity": "Si 2p3/2 binding energy from the clean face's vacuum level, in eV", "methods_and_checks": ["Plane-wave PAW DFT in VASP 6.6.1, as the difference of total energies with and without a core hole, corrected on a surface for the hole's periodic images. Each functional takes the same structure, which r²SCAN+rVV10 in our DFT code relaxed, mostly from a learned potential's proposal. Each element's binding energies are tied to one measured line, so the functionals' agreement on their size shows little, and it's their changes between members that test them. The runs have a frozen core, and on our test molecules r²SCAN's 2p shifts of Al, Si, P and S were on average 6 to 7% larger than all-electron PySCF's, by up to 0.6 eV, and some metals' were off by as large a share or more. A small shift whose initial- and final-state parts nearly cancel can be off by a larger one. A member with unlike atoms of an element gives the sort that its note names. Unless the quantity names an element, that atom can be of another element from one member to the next, as the one that binds comes first. Outside metals each face has its own zero, its vacuum level, so a change of binding energy between faces includes that of their potentials, and spectra wouldn't show it as it stands. Members can differ in their site and coverage, and their own records have the known errors."], "members": [{"member": "SiH3(NiPr2)", "note": "2p3/2 of Si in SiH3(NiPr2), bonded to 3 H and N; its sort is unchecked against measurements", "r²SCAN": 107.62, "HSE06": 107.74, "PBEsol": 107.47}, {"member": "SiH3(NSi2H6)", "note": "2p3/2 of Si in SiH3(NSi2H6), bonded to 3 H and N; its sort is unchecked against measurements", "r²SCAN": 107.71, "HSE06": 107.86, "PBEsol": 107.54}], "agreement": {"margin": 0.1, "all methods": {"on_each_member's_sign": {"agree": 2, "disagree": 0}, "on_each_pair's_order": {"agree": 0, "disagree": 0, "too_close_to_tell": 1}}, "HSE06 against r²SCAN": {"on_each_member's_sign": {"agree": 2, "disagree": 0}, "on_each_pair's_order": {"agree": 0, "disagree": 0, "too_close_to_tell": 1}, "mean_difference": 0.135, "mean_absolute_difference_as_percent_of_the_mean_size": 0.1, "mean_absolute_difference_in_changes_between_members_as_percent_of_their_mean_size": null}, "PBEsol against r²SCAN": {"on_each_member's_sign": {"agree": 2, "disagree": 0}, "on_each_pair's_order": {"agree": 0, "disagree": 0, "too_close_to_tell": 1}, "mean_difference": -0.16, "mean_absolute_difference_as_percent_of_the_mean_size": 0.1, "mean_absolute_difference_in_changes_between_members_as_percent_of_their_mean_size": null}}}, {"quantity": "shift of the named atom's line from the free molecule's, in eV", "methods_and_checks": ["Plane-wave PAW DFT in VASP 6.6.1, as the difference of total energies with and without a core hole, corrected on a surface for the hole's periodic images. Each functional takes the same structure, which r²SCAN+rVV10 in our DFT code relaxed, mostly from a learned potential's proposal. Each element's binding energies are tied to one measured line, so the functionals' agreement on their size shows little, and it's their changes between members that test them. The runs have a frozen core, and on our test molecules r²SCAN's 2p shifts of Al, Si, P and S were on average 6 to 7% larger than all-electron PySCF's, by up to 0.6 eV, and some metals' were off by as large a share or more. A small shift whose initial- and final-state parts nearly cancel can be off by a larger one. A member with unlike atoms of an element gives the sort that its note names. Unless the quantity names an element, that atom can be of another element from one member to the next, as the one that binds comes first. Outside metals each face has its own zero, its vacuum level, so a change of binding energy between faces includes that of their potentials, and spectra wouldn't show it as it stands. Members can differ in their site and coverage, and their own records have the known errors."], "members": [{"member": "SiH3(NiPr2)", "note": "2p3/2 of Si in SiH3(NiPr2), bonded to 3 H and N; counted from free SiH3(NiPr2)'s Si bonded to 3 H and N; its sort is unchecked against measurements", "r²SCAN": 1.21, "HSE06": 1.3, "PBEsol": 1.09}, {"member": "SiH3(NSi2H6)", "note": "2p3/2 of Si in SiH3(NSi2H6), bonded to 3 H and N; counted from free SiH3(NSi2H6)'s Si bonded to 3 H and N; its sort is unchecked against measurements", "r²SCAN": 0.55, "HSE06": 0.71, "PBEsol": 0.43}], "agreement": {"margin": 0.1, "all methods": {"on_each_member's_sign": {"agree": 2, "disagree": 0}, "on_each_pair's_order": {"agree": 1, "disagree": 0}}, "HSE06 against r²SCAN": {"on_each_member's_sign": {"agree": 2, "disagree": 0}, "on_each_pair's_order": {"agree": 1, "disagree": 0}, "mean_difference": 0.125, "mean_absolute_difference_as_percent_of_the_mean_size": 14.2, "mean_absolute_difference_in_changes_between_members_as_percent_of_their_mean_size": 10.6}, "PBEsol against r²SCAN": {"on_each_member's_sign": {"agree": 2, "disagree": 0}, "on_each_pair's_order": {"agree": 1, "disagree": 0}, "mean_difference": -0.12, "mean_absolute_difference_as_percent_of_the_mean_size": 13.6, "mean_absolute_difference_in_changes_between_members_as_percent_of_their_mean_size": 0.0}}}, {"quantity": "N 1s binding energy from the clean face's vacuum level, in eV", "methods_and_checks": ["Plane-wave PAW DFT in VASP 6.6.1, as the difference of total energies with and without a core hole, corrected on a surface for the hole's periodic images. Each functional takes the same structure, which r²SCAN+rVV10 in our DFT code relaxed, mostly from a learned potential's proposal. Each element's binding energies are tied to one measured line, so the functionals' agreement on their size shows little, and it's their changes between members that test them. The runs have a frozen core, and on our test molecules r²SCAN's 2p shifts of Al, Si, P and S were on average 6 to 7% larger than all-electron PySCF's, by up to 0.6 eV, and some metals' were off by as large a share or more. A small shift whose initial- and final-state parts nearly cancel can be off by a larger one. A member with unlike atoms of an element gives the sort that its note names. Unless the quantity names an element, that atom can be of another element from one member to the next, as the one that binds comes first. Outside metals each face has its own zero, its vacuum level, so a change of binding energy between faces includes that of their potentials, and spectra wouldn't show it as it stands. Members can differ in their site and coverage, and their own records have the known errors."], "members": [{"member": "SiH3(NiPr2)", "note": "1s of N in SiH3(NiPr2), bonded to 2 C and Si; its sort is unchecked against measurements", "r²SCAN": 404.84, "HSE06": 404.87, "PBEsol": 404.95}, {"member": "SiH3(NSi2H6)", "note": "1s of N in SiH3(NSi2H6), bonded to 3 Si; its sort is unchecked against measurements", "r²SCAN": 404.45, "HSE06": 404.52, "PBEsol": 404.48}], "agreement": {"margin": 0.1, "all methods": {"on_each_member's_sign": {"agree": 2, "disagree": 0}, "on_each_pair's_order": {"agree": 1, "disagree": 0}}, "HSE06 against r²SCAN": {"on_each_member's_sign": {"agree": 2, "disagree": 0}, "on_each_pair's_order": {"agree": 1, "disagree": 0}, "mean_difference": 0.05, "mean_absolute_difference_as_percent_of_the_mean_size": 0.0, "mean_absolute_difference_in_changes_between_members_as_percent_of_their_mean_size": 10.3}, "PBEsol against r²SCAN": {"on_each_member's_sign": {"agree": 2, "disagree": 0}, "on_each_pair's_order": {"agree": 1, "disagree": 0}, "mean_difference": 0.07, "mean_absolute_difference_as_percent_of_the_mean_size": 0.0, "mean_absolute_difference_in_changes_between_members_as_percent_of_their_mean_size": 20.5}}}, {"quantity": "shift from the substrate's own line, of a surface atom that the species has changed, in eV", "methods_and_checks": ["Plane-wave PAW DFT in VASP 6.6.1, as the difference of total energies with and without a core hole, corrected on a surface for the hole's periodic images. Each functional takes the same structure, which r²SCAN+rVV10 in our DFT code relaxed, mostly from a learned potential's proposal. Each element's binding energies are tied to one measured line, so the functionals' agreement on their size shows little, and it's their changes between members that test them. The runs have a frozen core, and on our test molecules r²SCAN's 2p shifts of Al, Si, P and S were on average 6 to 7% larger than all-electron PySCF's, by up to 0.6 eV, and some metals' were off by as large a share or more. A small shift whose initial- and final-state parts nearly cancel can be off by a larger one. A member with unlike atoms of an element gives the sort that its note names. Unless the quantity names an element, that atom can be of another element from one member to the next, as the one that binds comes first. Outside metals each face has its own zero, its vacuum level, so a change of binding energy between faces includes that of their potentials, and spectra wouldn't show it as it stands. Members can differ in their site and coverage, and their own records have the known errors."], "members": [{"member": "SiH3(NiPr2)", "note": "2p3/2 of surface Si bonded to 3 N and H; its sort is unchecked against measurements", "r²SCAN": 0.16, "HSE06": 0.26, "PBEsol": 0.13}, {"member": "SiH3(NSi2H6)", "note": "2p3/2 of surface Si bonded to 3 N and H; its sort is unchecked against measurements", "r²SCAN": 0.16, "HSE06": 0.27, "PBEsol": 0.13}], "agreement": {"margin": 0.1, "all methods": {"on_each_member's_sign": {"agree": 2, "disagree": 0}, "on_each_pair's_order": {"agree": 0, "disagree": 0, "too_close_to_tell": 1}}, "HSE06 against r²SCAN": {"on_each_member's_sign": {"agree": 2, "disagree": 0}, "on_each_pair's_order": {"agree": 0, "disagree": 0, "too_close_to_tell": 1}, "mean_difference": 0.105, "mean_absolute_difference_as_percent_of_the_mean_size": 65.6, "mean_absolute_difference_in_changes_between_members_as_percent_of_their_mean_size": null}, "PBEsol against r²SCAN": {"on_each_member's_sign": {"agree": 2, "disagree": 0}, "on_each_pair's_order": {"agree": 0, "disagree": 0, "too_close_to_tell": 1}, "mean_difference": -0.03, "mean_absolute_difference_as_percent_of_the_mean_size": 18.8, "mean_absolute_difference_in_changes_between_members_as_percent_of_their_mean_size": null}}}]}